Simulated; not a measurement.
{"formula": "SrCaTc2O8", "space_group": "I-4", "property": "effective masses", "method": {"name": "r²SCAN without spin–orbit coupling or phonons, as the bare bands' conductivity masses, averaged over each edge's carriers at 300 K", "program": "The DFT code and BoltzTraP2 26.3.1"}, "notes": ["A carrier's mass is the harmonic mean over directions.", "The distance to the next band is the least at one k-point, among the states within 0.1 eV of the edge.", "A density-of-states mass is that of one band with both spins which would hold as many carriers.", "The moments are held in their order, which a real crystal may have lost at 300 K. Another order, even of nearly the same energy, can halve or double a heavy mass.", "Values are capped at 50 mₑ. A heavier mass is only rough, and the interpolation's noise can make it far too light.", "Coordinates of k are in the reciprocal axes of the conventional cell.", "The remaining notes are on the crystal's structure and ground state.", "r²SCAN can choose the wrong magnetic order, or give one to a crystal that really has none."], "caution": "Some of these results are doubtful; see the notes after them.", "values": {"electron_mass_mₑ": 3.2, "electron_masses_by_direction_mₑ": {"in the ab plane": 2.2, "along c": 24}, "electron_density_of_states_mass_mₑ": 2.6, "effective_density_of_conduction_states_at_300_K_per_cm3": 1.1e+20, "conduction_bottom_at": "zone-boundary point k = (0, 0, 1)", "distance_to_the_next_conduction_band_of_its_spin_eV": 0.38, "distance_to_the_conduction_bottom_of_the_other_spin_eV": 0.07, "hole_mass_mₑ": 7.4, "hole_masses_by_direction_mₑ": {"in the ab plane": 5.0, "along c": "over 50"}, "hole_density_of_states_mass_mₑ": 9.8, "effective_density_of_valence_states_at_300_K_per_cm3": 7.7e+20, "valence_top_at": "zone-boundary point k = (0.5, 0, 0.5)", "distance_to_the_next_valence_band_of_its_spin_eV": 2.76, "distance_to_the_valence_top_of_the_other_spin_eV": 0.15}, "structure": {"cell": {"a": 5.313, "c": 11.731}, "sites": [["Sr", "2a", 0, 0, 0], ["Ca", "2c", 0, 0.5, 0.25], ["Tc", "2b", 0, 0, 0.5], ["Tc", "2d", 0, 0.5, 0.75], ["O", "8g", 0.1357, 0.2494, 0.4208], ["O", "8g", 0.153, 0.744, 0.8258]], "relaxed_in": "r²SCAN", "starting_structure": "a calculated one from the Alexandria database"}, "ground_state": {"method": "r²SCAN", "program": "dft", "energy_above_hull_meV_per_atom": 8, "magnetic_order": "ferrimagnetic"}, "notes_on_the_results": {"notes": ["Holes, whose edge lies at the zone-boundary point k = (0.5, 0, 0.5): 4.95 mₑ in the ab plane and 340 along c, with a harmonic mean of 7.37. Their density-of-states mass, that of one band with both spins which would hold as many carriers as all their valleys do, is 9.83 mₑ. At the edge's own wavevector, the next band of its spin lies 2.97 eV lower. Among the states within 0.1 eV of the edge, that vertical distance falls to about 2.76 eV. The other spin's edge lies about 0.15 eV lower.", "The gap of these bands, 0.24 eV, is well under HSE06's, 1.62, but HSE06 can overstate the gaps of such compounds, so either may be the nearer.", "The real crystal may be a metal, without these band edges.", "The remaining notes are on the crystal's structure and ground state.", "Its opposed Tc moments are equal, as in an antiferromagnet, and it counts as ferrimagnetic only because no symmetry relates their sites.", "Without a U, the gap in r²SCAN of a compound with moments on an open d shell can be several times too narrow."], "on_the_method": {"known_error": "We have no test on magnets or on bands as narrow as its electrons' and holes', whose masses depend strongly on the functional, and whose real carriers often hop as small polarons."}}, "run_times": {"this_property": ["r²SCAN single point with band energies, 5 runs (12 atoms, 600 k-points, spin-polarised): from 18 s (bands at 67 k-points) to 70 s (bands at 295 k-points) on 16 vCPUs, summing to 2.7 min.", "BoltzTraP2, band interpolation and Boltzmann transport (12 atoms, 6 bands, 322 irreducible k-points): 7 s on 4 vCPUs (Intel Xeon).", "Together these used 44 vCPU-minutes."]}}